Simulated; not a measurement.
{"series": "The cleavage of NbAs-type crystals on (0 0 1)", "what_changes": "the crystal", "about": "These values are gathered from the members' own records, and the series may have further members that aren't given here. A pair of members is compared in the methods that have both. The methods disagree on it if two put it in opposite orders, each by more than any stated margin, and it's otherwise too close to tell if one is within that margin. Signs are counted likewise. A percentage is null where the mean size is within the margin. Agreement between methods doesn't show that they're right.", "quantities": [{"quantity": "the lowest relaxed work of separation, in J/m²", "methods_and_checks": ["The work of separation is the energy to part the crystal at a cut, per unit area, and so is the sum of the two new faces' energies. The rigid one moves the two sides apart with no atom relaxed, and the traction is its slope with the opening. r²SCAN relaxed a member in VASP 6.6.1 (a patched build), and any other functional is a single point on its structures, strained to its own lattice but for HSE06 and r²SCAN+rVV10. The main method missed its check against published measurements, most of them taken from abstracts or at second hand: Griffith's toughness was off by 64% (1.3 MPa√m) at the median of 12 measured planes of metallic crystals, and too low in 9, as plastic flow adds to the real one, and the order was right in 60% of the pairs whose measurements differ by over 30%. The plane of lowest toughness was one that is seen to cleave most readily in 36 of 47 crystals."], "members": [{"member": "NbP", "note": "From either of two starts, a single point for PBEsol's value kept under half the moments of the state that it repeats, so it may be another magnetic state's. r²SCAN gave the host's atoms at the faces moments of up to 0.83 μB, though the crystal isn't a magnet. It tends to overstate metals' magnetism. Even in the plane's own cell, the clean faces are a reconstruction that the search found, and which may need heat to form. Relaxed as they were cut, their work without spin is 1.48 J/m², or 45%, higher.", "r2SCAN": 3.31, "PBEsol": 3.63, "RPBE": 2.77, "r2SCAN+rVV10": 3.82}, {"member": "NbAs", "note": "r²SCAN gave the host's atoms at the faces moments of up to 1.02 μB, though the crystal isn't a magnet. It tends to overstate metals' magnetism. Even in the plane's own cell, the clean faces are a reconstruction that the search found, and which may need heat to form. Relaxed as they were cut, their work without spin is 1.92 J/m², or 83%, higher.", "r2SCAN": 2.32, "PBEsol": 2.6, "RPBE": 1.758, "r2SCAN+rVV10": 2.83}, {"member": "TaP", "note": "From either of two starts, a single point for PBEsol's value kept under half the moments of the state that it repeats, so it may be another magnetic state's. From either of two starts, a single point for RPBE's value kept under half the moments of the state that it repeats, so it may be another magnetic state's. r²SCAN gave the host's atoms at the faces moments of up to 0.64 μB, though the crystal isn't a magnet. It tends to overstate metals' magnetism. Even in the plane's own cell, the clean faces are a reconstruction that the search found, and which may need heat to form. Relaxed as they were cut, their work without spin is 1.75 J/m², or 49%, higher.", "r2SCAN": 3.57, "PBEsol": 3.88, "RPBE": 3.0, "r2SCAN+rVV10": 4.1}], "agreement": {"margin": 0.03, "all methods": {"on_each_member's_sign": {"agree": 3, "disagree": 0}, "on_each_pair's_order": {"agree": 3, "disagree": 0}}, "PBEsol against r2SCAN": {"on_each_member's_sign": {"agree": 3, "disagree": 0}, "on_each_pair's_order": {"agree": 3, "disagree": 0}, "mean_difference": 0.303, "mean_absolute_difference_as_percent_of_the_mean_size": 9.9, "mean_absolute_difference_in_changes_between_members_as_percent_of_their_mean_size": 3.2}, "RPBE against r2SCAN": {"on_each_member's_sign": {"agree": 3, "disagree": 0}, "on_each_pair's_order": {"agree": 3, "disagree": 0}, "mean_difference": -0.557, "mean_absolute_difference_as_percent_of_the_mean_size": 18.2, "mean_absolute_difference_in_changes_between_members_as_percent_of_their_mean_size": 2.4}, "r2SCAN+rVV10 against r2SCAN": {"on_each_member's_sign": {"agree": 3, "disagree": 0}, "on_each_pair's_order": {"agree": 3, "disagree": 0}, "mean_difference": 0.517, "mean_absolute_difference_as_percent_of_the_mean_size": 16.8, "mean_absolute_difference_in_changes_between_members_as_percent_of_their_mean_size": 1.6}}}, {"quantity": "the rigid work of separation, in J/m²", "methods_and_checks": ["The work of separation is the energy to part the crystal at a cut, per unit area, and so is the sum of the two new faces' energies. The rigid one moves the two sides apart with no atom relaxed, and the traction is its slope with the opening. r²SCAN relaxed a member in VASP 6.6.1 (a patched build), and any other functional is a single point on its structures, strained to its own lattice but for HSE06 and r²SCAN+rVV10. The main method missed its check against published measurements, most of them taken from abstracts or at second hand: Griffith's toughness was off by 64% (1.3 MPa√m) at the median of 12 measured planes of metallic crystals, and too low in 9, as plastic flow adds to the real one, and the order was right in 60% of the pairs whose measurements differ by over 30%. The plane of lowest toughness was one that is seen to cleave most readily in 36 of 47 crystals."], "members": [{"member": "NbP", "note": "From either of two starts, a single point for PBEsol's value kept under half the moments of the state that it repeats, so it may be another magnetic state's. r²SCAN gave the host's atoms at the faces moments of up to 0.83 μB, though the crystal isn't a magnet. It tends to overstate metals' magnetism. Even in the plane's own cell, the clean faces are a reconstruction that the search found, and which may need heat to form. Relaxed as they were cut, their work without spin is 1.48 J/m², or 45%, higher.", "r2SCAN": 4.81, "PBEsol": 5.14, "RPBE": 4.23, "r2SCAN+rVV10": 5.34}, {"member": "NbAs", "note": "r²SCAN gave the host's atoms at the faces moments of up to 1.02 μB, though the crystal isn't a magnet. It tends to overstate metals' magnetism. Even in the plane's own cell, the clean faces are a reconstruction that the search found, and which may need heat to form. Relaxed as they were cut, their work without spin is 1.92 J/m², or 83%, higher.", "r2SCAN": 4.14, "PBEsol": 4.53, "RPBE": 3.6, "r2SCAN+rVV10": 4.66}, {"member": "TaP", "note": "From either of two starts, a single point for PBEsol's value kept under half the moments of the state that it repeats, so it may be another magnetic state's. From either of two starts, a single point for RPBE's value kept under half the moments of the state that it repeats, so it may be another magnetic state's. r²SCAN gave the host's atoms at the faces moments of up to 0.64 μB, though the crystal isn't a magnet. It tends to overstate metals' magnetism. Even in the plane's own cell, the clean faces are a reconstruction that the search found, and which may need heat to form. Relaxed as they were cut, their work without spin is 1.75 J/m², or 49%, higher.", "r2SCAN": 5.38, "PBEsol": 5.57, "RPBE": 4.66, "r2SCAN+rVV10": 5.94}], "agreement": {"margin": 0.03, "all methods": {"on_each_member's_sign": {"agree": 3, "disagree": 0}, "on_each_pair's_order": {"agree": 3, "disagree": 0}}, "PBEsol against r2SCAN": {"on_each_member's_sign": {"agree": 3, "disagree": 0}, "on_each_pair's_order": {"agree": 3, "disagree": 0}, "mean_difference": 0.303, "mean_absolute_difference_as_percent_of_the_mean_size": 6.4, "mean_absolute_difference_in_changes_between_members_as_percent_of_their_mean_size": 16.1}, "RPBE against r2SCAN": {"on_each_member's_sign": {"agree": 3, "disagree": 0}, "on_each_pair's_order": {"agree": 3, "disagree": 0}, "mean_difference": -0.613, "mean_absolute_difference_as_percent_of_the_mean_size": 12.8, "mean_absolute_difference_in_changes_between_members_as_percent_of_their_mean_size": 14.5}, "r2SCAN+rVV10 against r2SCAN": {"on_each_member's_sign": {"agree": 3, "disagree": 0}, "on_each_pair's_order": {"agree": 3, "disagree": 0}, "mean_difference": 0.537, "mean_absolute_difference_as_percent_of_the_mean_size": 11.2, "mean_absolute_difference_in_changes_between_members_as_percent_of_their_mean_size": 3.2}}}, {"quantity": "the peak of the rigid traction, in GPa", "methods_and_checks": ["The work of separation is the energy to part the crystal at a cut, per unit area, and so is the sum of the two new faces' energies. The rigid one moves the two sides apart with no atom relaxed, and the traction is its slope with the opening. r²SCAN relaxed a member in VASP 6.6.1 (a patched build), and any other functional is a single point on its structures, strained to its own lattice but for HSE06 and r²SCAN+rVV10. The main method missed its check against published measurements, most of them taken from abstracts or at second hand: Griffith's toughness was off by 64% (1.3 MPa√m) at the median of 12 measured planes of metallic crystals, and too low in 9, as plastic flow adds to the real one, and the order was right in 60% of the pairs whose measurements differ by over 30%. The plane of lowest toughness was one that is seen to cleave most readily in 36 of 47 crystals."], "members": [{"member": "NbP", "note": "From either of two starts, a single point for PBEsol's value kept under half the moments of the state that it repeats, so it may be another magnetic state's. r²SCAN gave the host's atoms at the faces moments of up to 0.83 μB, though the crystal isn't a magnet. It tends to overstate metals' magnetism. Even in the plane's own cell, the clean faces are a reconstruction that the search found, and which may need heat to form. Relaxed as they were cut, their work without spin is 1.48 J/m², or 45%, higher.", "r2SCAN": 33.1, "PBEsol": 34.9, "RPBE": 30.0, "r2SCAN+rVV10": 34.4}, {"member": "NbAs", "note": "r²SCAN gave the host's atoms at the faces moments of up to 1.02 μB, though the crystal isn't a magnet. It tends to overstate metals' magnetism. Even in the plane's own cell, the clean faces are a reconstruction that the search found, and which may need heat to form. Relaxed as they were cut, their work without spin is 1.92 J/m², or 83%, higher.", "r2SCAN": 29.2, "PBEsol": 30.7, "RPBE": 25.8, "r2SCAN+rVV10": 30.6}, {"member": "TaP", "note": "From either of two starts, a single point for PBEsol's value kept under half the moments of the state that it repeats, so it may be another magnetic state's. From either of two starts, a single point for RPBE's value kept under half the moments of the state that it repeats, so it may be another magnetic state's. r²SCAN gave the host's atoms at the faces moments of up to 0.64 μB, though the crystal isn't a magnet. It tends to overstate metals' magnetism. Even in the plane's own cell, the clean faces are a reconstruction that the search found, and which may need heat to form. Relaxed as they were cut, their work without spin is 1.75 J/m², or 49%, higher.", "r2SCAN": 39.0, "PBEsol": 40.0, "RPBE": 35.1, "r2SCAN+rVV10": 40.4}], "agreement": {"margin": 0.3, "all methods": {"on_each_member's_sign": {"agree": 3, "disagree": 0}, "on_each_pair's_order": {"agree": 3, "disagree": 0}}, "PBEsol against r2SCAN": {"on_each_member's_sign": {"agree": 3, "disagree": 0}, "on_each_pair's_order": {"agree": 3, "disagree": 0}, "mean_difference": 1.43, "mean_absolute_difference_as_percent_of_the_mean_size": 4.2, "mean_absolute_difference_in_changes_between_members_as_percent_of_their_mean_size": 8.2}, "RPBE against r2SCAN": {"on_each_member's_sign": {"agree": 3, "disagree": 0}, "on_each_pair's_order": {"agree": 3, "disagree": 0}, "mean_difference": -3.47, "mean_absolute_difference_as_percent_of_the_mean_size": 10.3, "mean_absolute_difference_in_changes_between_members_as_percent_of_their_mean_size": 8.2}, "r2SCAN+rVV10 against r2SCAN": {"on_each_member's_sign": {"agree": 3, "disagree": 0}, "on_each_pair's_order": {"agree": 3, "disagree": 0}, "mean_difference": 1.37, "mean_absolute_difference_as_percent_of_the_mean_size": 4.0, "mean_absolute_difference_in_changes_between_members_as_percent_of_their_mean_size": 1.0}}}, {"quantity": "Griffith's toughness at its least, in MPa√m", "methods_and_checks": ["The work of separation is the energy to part the crystal at a cut, per unit area, and so is the sum of the two new faces' energies. The rigid one moves the two sides apart with no atom relaxed, and the traction is its slope with the opening. r²SCAN relaxed a member in VASP 6.6.1 (a patched build), and any other functional is a single point on its structures, strained to its own lattice but for HSE06 and r²SCAN+rVV10. The main method missed its check against published measurements, most of them taken from abstracts or at second hand: Griffith's toughness was off by 64% (1.3 MPa√m) at the median of 12 measured planes of metallic crystals, and too low in 9, as plastic flow adds to the real one, and the order was right in 60% of the pairs whose measurements differ by over 30%. The plane of lowest toughness was one that is seen to cleave most readily in 36 of 47 crystals."], "members": [{"member": "NbP", "note": "From either of two starts, a single point for PBEsol's value kept under half the moments of the state that it repeats, so it may be another magnetic state's. r²SCAN gave the host's atoms at the faces moments of up to 0.83 μB, though the crystal isn't a magnet. It tends to overstate metals' magnetism. Even in the plane's own cell, the clean faces are a reconstruction that the search found, and which may need heat to form. Relaxed as they were cut, their work without spin is 1.48 J/m², or 45%, higher.", "r2SCAN": 0.93}, {"member": "NbAs", "note": "r²SCAN gave the host's atoms at the faces moments of up to 1.02 μB, though the crystal isn't a magnet. It tends to overstate metals' magnetism. Even in the plane's own cell, the clean faces are a reconstruction that the search found, and which may need heat to form. Relaxed as they were cut, their work without spin is 1.92 J/m², or 83%, higher.", "r2SCAN": 0.71}, {"member": "TaP", "note": "From either of two starts, a single point for PBEsol's value kept under half the moments of the state that it repeats, so it may be another magnetic state's. From either of two starts, a single point for RPBE's value kept under half the moments of the state that it repeats, so it may be another magnetic state's. r²SCAN gave the host's atoms at the faces moments of up to 0.64 μB, though the crystal isn't a magnet. It tends to overstate metals' magnetism. Even in the plane's own cell, the clean faces are a reconstruction that the search found, and which may need heat to form. Relaxed as they were cut, their work without spin is 1.75 J/m², or 49%, higher.", "r2SCAN": 1.02}]}]}